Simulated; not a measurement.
{"defect": "a vacancy of O", "passivant": "H", "place": "3.1 Å into the amorphous SiO₂ from interface 1, the Si face, (0001), of 4H-SiC under SiO₂", "stack": "SiO₂ on the polar faces of 4H-SiC", "series": ["the passivants of one O vacancy (at O232, a vacancy of O) in a stack of SiO₂ on the polar faces of 4H-SiC, by the passivant", "H at the O vacancy of amorphous SiO₂ in a stack of SiO₂ on the polar faces of 4H-SiC, by its depth at interface 1, the Si face, (0001), of 4H-SiC under SiO₂"], "model": "The clean cell has 282 atoms and is 11.1 × 11.1 Å in the plane. It repeats 15 Å of 4H-SiC and 11 Å of amorphous SiO₂, with no vacuum. In the plane the 4H-SiC has r²SCAN's lattice constant (a = 3.078 Å). The film is one small, fully bonded network of about 2.2 g/cm³, which stands in for the glass. Interface 1 has 11 Si–O bonds to the film, with one C adatom on three Si. Interface 2 has eight C–Si and three C–O bonds to the film. The cell is one of 48 networks that were annealed by switching bonds under a model of springs, with eight H atoms on chosen sorts of site. The learned potential PET-MAD relaxed the lowest, and r²SCAN chose among eight for a low energy, a clean gap, a small field in the channel and a usual density. The cell was aged until 47 anneals and pushes with PET-MAD proposed nothing that r²SCAN put 0.01 eV lower. r²SCAN then relaxed its atoms and its period. A real interface has many local structures, and this is only one.", "method": "Plane-wave PAW DFT in our DFT code, with waves that fade out about a cutoff of 510 eV and end at 561, the one k-point (¼, ¼, ¼) and 0.01 eV of Gaussian smearing. The meta-GGA r²SCAN and the screened hybrid HSE06 each relaxed all the atoms, at a fixed lattice. The learned potential PET-MAD, which knows no charge, relaxed 48 starts of the bare defect and 46 with the passivant, and proposed their forms. Rough neutral single points, and then the relaxed states' orbitals, suggested which charges could be stable with the Fermi level between about -1.6 and 4.7 eV on HSE06's scale below. No charge past ±4 was tried, nor past ±2 in a cell that differs from the clean one only by an O atom or an added H. r²SCAN relaxed the likeliest forms, and any that were built by rule, with the charge +2, +1 or 0 when bare and +3, +2, +1, 0, −1, −2 or −3 with the passivant. In each charge that the bare defect or the passivated one held, it also relaxed any new form among the lowest two that another learned potential found from those forms and 32 or more distortions. For the bare and the passivated defect that search had two rounds, whose starts and forms are counted together, repeats included. The second had more and other distortions, and handed up to twice as many forms to r²SCAN. HSE06 relaxed the lowest of them, and further starts. Each charge's lowest state was then solved again with a free spin and a search for lower electronic states. A charge counts only if it stays at the defect, and its periodic images are removed by this study's own solution of Komsa and Pasquarello's model for layered dielectrics. The single points are only of the charges that HSE06 holds. So small a cell can't show a shallow level. A layer's band edges are calculated apart, in the same functional on a k-mesh, and lined up by the potential at its inner atoms. They are the bulk material's, and lack a thin layer's confinement, though a monolayer's are those of the lone sheet. A crystal's have r²SCAN's shift from spin–orbit coupling, which nothing else has, and a glass's lie in the tails of its bands. No energy has vibrations or temperature.", "known_errors": "Against 10 measured activation energies of H₂'s reaction with dangling bonds and of the H's loss, with zero-point terms, HSE06 was 0.35 eV off on average (16% of their size). That missed our marks, but beat predicting no change between like cases. The others' mean misses were: HISS 0.36 eV (17%), r²SCAN 0.39 eV (18%). At the Si and Ge of a channel, its barriers counted from H₂ in the gas were on average 0.33 eV too low (21%), and its energies to free an H atom 0.48 eV too high (18%). Some of the measured barriers count from H₂ dissolved in the oxide, which could move that first error by 0.1 eV (6%) either way. Those are all in Si, SiGe, SiC or SiO₂, and no other material's, passivant's or step's energy was checked. r²SCAN's anharmonic X–H stretches were on average 2.6% from 12 measured ones, some of them on free surfaces. That failed our check, as it did no better between like cases than predicting no change. Against 10 measured levels of dangling bonds at Si and SiC under SiO₂, HSE06 was 0.58 eV off on average (28% of the gap). That failed our check, as it did no better between like cases than predicting no change. On Si its +1/0 levels were on average 0.31 eV too low (28%), and its 0/−1 levels 0.13 eV too high (12%). On SiC those of a C adatom over a second-layer C, which may not be the measured centre, were 2.01 eV too high (62%). On the hollow site, which was tried afterwards, its +1/0 level was 0.43 eV too low (13%), and its 0/−1 level 0.92 eV too high (28%). Against 46 measured levels of main-group defects in bulk crystals, placed in the middle of such stacks' channels, HSE06 gave a value for 43, and was 0.13 eV off on average (7% of the gap). That missed our marks, but beat predicting no change between like cases. Against 24 measured levels of transition metals placed likewise, HSE06 was 0.18 eV off on average (13% of the gap). That passed our check. Against 9 measured levels in insulators, which are less surely assigned, HSE06 gave a value for 7, and was 0.54 eV off on average (8% of the insulator's calculated gap), mostly too low. That missed our marks, but beat predicting no change between like cases. Against 36 measured valence offsets at insulators, HSE06 was 0.73 eV off on average (36% of their size), mostly too low. That missed our marks, but beat predicting no change between like cases. HSE06's isotropic hyperfine couplings were a median of 22% from 9 measured ones. That missed our marks, but beat predicting no change between like cases. This stack's HSE06 barrier for holes from 4H-SiC into amorphous SiO₂, at its (0001) face, is 0.64 eV (23%) under the median of 4 laboratories' measurements, which span 1.1 eV. This stack's HSE06 barrier for electrons from the valence edge of 4H-SiC into amorphous SiO₂, at its (0001) face, is 0.72 eV (12%) under one laboratory's measurement. A 4×4 k-mesh moved r²SCAN's formation energies of seven defects by up to 0.03 eV (about 1%) in a stack on Si that is 12 Å wide, and a Si vacancy's by 0.18 eV (about 5%) in one of 11 Å. The search for forms had one round unless the method says two, and it can miss a lower one, above all in a glass. After one round, a harder search put some charge over 0.1 eV lower in r²SCAN in 18 of 70 random defects, by 0.55 eV on average (19% of those formation energies) and up to 1.3. After two, a third round did so in 8 of 50 others, by 0.47 eV on average (23% of those formation energies) and up to 1.0. A state with fewer than two unpaired electrons had our DFT code's light search for lower electronic states, and its standard one lowered none of 180 such states. In 139 defects, VASP's r²SCAN levels on the same structures differed by 0.02 eV on average (0.8% of the first layer's HSE06 gap). In 73 cases drawn at random, a wider search from another seed found a passivated form over 0.1 eV lower in r²SCAN for 21, by up to 3.44 eV (74% of its binding energy). In 69 cases, VASP's r²SCAN binding energy on the same structures differed by 0.03 eV on average (0.5%).", "notes": ["In HSE06's charge +3 the passivant has left the vacancy's neighbours, and bonds only to O190. That charge's energies and levels are those of the open vacancy with the passivant beside it.", "In HSE06's charge +2 the passivant has left the vacancy's neighbours, and bonds only to O190. That charge's energies and levels are those of the open vacancy with the passivant beside it.", "The lone interstitial: In HSE06's charge +1 it brings the new bond O270–H283. In HSE06's charge −1 it brings the new bond Si202–H283.", "Bare: The defect may have further levels in its own layer's wider gap, since a charge whose orbital lies in the bands of 4H-SiC can't be kept on it here.", "With the passivant: In charge −1 the atoms ended in different forms in HSE06 and r²SCAN, so part of their difference is one of structure.", "With the passivant: In HSE06's charge −1 the defect's rebonding has left Si180 short of a bond, about 6 Å away and 1.4 Å into the 4H-SiC from interface 1, the Si face, (0001), of 4H-SiC under SiO₂. A carrier on such an atom counts as staying at the defect, but the place given and the model of the images don't follow it there. ", "With the passivant: The defect may have further levels in its own layer's wider gap, since a charge whose orbital lies in the bands of 4H-SiC can't be kept on it here.", "With the passivant: At a level outside the gap of 4H-SiC, one of the two charges would in time give its carrier to those bands. It stays at the defect here, since this thin cell's gap is wider or its own atoms hold it."], "conventions": "Edges, levels and orbitals count from each functional's own valence edge of 4H-SiC, where that layer comes nearest to the bare defect, though a lone interstitial inside that layer counts from the edge at its own place. A built-in field makes that edge vary with depth, which moves any energy that changes the charge. A binding energy is what it takes to remove the passivant, and a reaction energy is negative where passivation gives energy off. An energy at an edge or at mid-gap has the Fermi level there in 4H-SiC, and each defect in its lowest held charge. Atoms keep their numbers in the clean stack, added ones follow those, and z runs across the layers. Each near atom is at its periodic image nearest the defect, so a bond may cross the cell's edge. An IAO charge is an atom's charge in our DFT code's intrinsic atomic orbitals.", "band_edges_eV": {"HSE06": {"4H-SiC": {"valence": 0.0, "conduction": 3.13}, "amorphous SiO₂": {"valence": -2.3, "conduction": 5.17}}, "HISS": {"4H-SiC": {"valence": 0.0, "conduction": 3.67}, "amorphous SiO₂": {"valence": -2.66, "conduction": 5.89}}, "TASK": {"4H-SiC": {"valence": 0.0, "conduction": 2.96}, "amorphous SiO₂": {"valence": -2.13, "conduction": 6.37}}, "r²SCAN": {"4H-SiC": {"valence": 0.0, "conduction": 2.6}, "amorphous SiO₂": {"valence": -1.87, "conduction": 4.49}}, "G₀W₀ from HSE06, in the bulk crystal, on HSE06's scale, with no like correction to the defect's levels": {"known_error": "G₀W₀'s edges aren't shown to be better than the hybrids'. It has no vertex terms or vibrations, its gap of Si is 1.41 eV, or 26% over the 1.12 measured at room temperature, and a start from r²SCAN made seven crystals' gaps 6 to 15% narrower.", "4H-SiC": {"valence": -0.68, "conduction": 3.01}}}, "binding_energy_eV": {"against a free H atom": {"with both in charge +2": {"HSE06": 2.01, "HISS": 1.99, "r²SCAN": 2.1}, "with both in charge +1": {"HSE06": 4.18, "HISS": 4.27, "r²SCAN": 4.19}, "with both in charge 0": {"HSE06": 1.72, "HISS": 1.86, "r²SCAN": 1.87}, "at the valence edge": {"HSE06": 3.03, "HISS": 2.94, "r²SCAN": 3.56}, "at mid-gap": {"HSE06": 2.72, "HISS": 2.95, "r²SCAN": 2.59}, "at the conduction edge": {"HSE06": 1.73, "HISS": 1.96, "r²SCAN": 1.87}}, "against interstitial H, as found at one place 4.1 Å into the amorphous SiO₂": {"at the valence edge, where HSE06 gives that the charge +1": {"HSE06": 0.26, "r²SCAN": 1.2}, "at mid-gap, where HSE06 gives that the charge +1": {"HSE06": 1.52, "r²SCAN": 1.53}, "at the conduction edge, where HSE06 gives that the charge −1": {"HSE06": 0.59, "r²SCAN": 0.69}}}, "reaction_energy_at_mid-gap_eV": {"exchanging atoms with H₂ molecules": {"HSE06": -0.45, "HISS": -0.69, "r²SCAN": -0.25}}, "effect on the gap of 4H-SiC": {"bare, it has a deep level in the gap; with the passivant, it has a deep level in the gap": ["HSE06", "TASK", "r²SCAN"], "bare, it has a deep level in the gap; with the passivant, it has a deep level in the gap, but in charge +3 the passivant has left the vacancy": ["HISS"]}, "lowest_held_charges_as_the_Fermi_level_rises_through_that_gap": {"bare": {"HSE06": ["+2", "0"], "HISS": ["+2", "0"], "TASK": ["+2", "0"], "r²SCAN": ["+2", "0"]}, "passivated": {"HSE06": ["+1", "0", "−1"], "HISS": ["+3", "+1", "0", "−1"], "TASK": ["+1", "0"], "r²SCAN": ["+1", "0"]}}, "charge_transition_levels_eV": {"bare": {"+2/+1, which are never the lowest together in HSE06": {"HSE06": 1.15, "HISS": 1.47, "TASK": 0.73, "r²SCAN": 0.63}, "+2/0": {"HSE06": 0.63, "HISS": 1.0, "TASK": 0.07, "r²SCAN": 0.16}, "+1/0, which are never the lowest together in HSE06": {"HSE06": 0.11, "HISS": 0.53, "TASK": -0.58, "r²SCAN": -0.31}}, "passivated": {"+3/+2, which are never the lowest together in HSE06": {"HSE06": 0.65, "HISS": 0.94, "TASK": 0.24, "r²SCAN": 0.14}, "+3/+1": {"HSE06": -0.19, "HISS": 0.07, "TASK": -0.86, "r²SCAN": -0.66}, "+2/+1, which are never the lowest together in HSE06": {"HSE06": -1.02, "HISS": -0.8, "TASK": -1.96, "r²SCAN": -1.46}, "+1/0": {"HSE06": 2.56, "HISS": 2.93, "TASK": 1.86, "r²SCAN": 2.02}, "0/−1": {"HSE06": 3.12, "HISS": 3.58, "TASK": 3.2, "r²SCAN": 2.77}}}, "agreement_of_the_functionals": {"spread_of_the_binding_energy_at_mid-gap": "0.36 eV, or 13% of HSE06's binding energy", "all_give_the_reaction_with_the_elements_one_sign": true}, "bare_at_mid-gap_in_HSE06": [{"charge": "0", "net_spin_moment_mu_B": 0, "atoms": [{"atom": "Si199", "bonds_angstrom": {"O274": 1.61, "O272": 1.618, "O280": 1.646, "Si215": 2.479}, "bond_angles_degrees": [92.1, 103.5, 103.8, 106.5, 106.6, 139.1], "iao_charge": 1.38, "iao_charge_in_the_clean_stack": 1.83}, {"atom": "Si215", "bonds_angstrom": {"O278": 1.625, "O253": 1.627, "O250": 1.647, "Si199": 2.479}, "bond_angles_degrees": [96.9, 103.6, 103.8, 106.0, 111.2, 134.5], "iao_charge": 1.39, "iao_charge_in_the_clean_stack": 1.83}], "distances_across_the_defect_angstrom": {"Si199–Si215": 2.48}, "new_bonds_angstrom": {"Si199–Si215": 2.48}, "largest_move_of_a_host_atom_angstrom": {"within 5 Å": 0.32, "beyond": 0.18}, "localised_orbitals": [{"eV": -1.21, "spin": "both", "filling": 1.0, "share_on_the_near_atoms": 0.6, "largest_shares": {"Si199": 0.16, "Si215": 0.16, "O272": 0.08, "O278": 0.07}}], "included_correction_for_periodic_images_eV": 0.0}], "passivated_in_HSE06": [{"charge": "+3", "net_spin_moment_mu_B": 0, "atoms": [{"atom": "H283", "bonds_angstrom": {"O190": 0.97}, "iao_charge": 0.41}, {"atom": "Si199", "bonds_angstrom": {"O274": 1.535, "O272": 1.552, "O280": 1.554}, "bond_angles_degrees": [116.2, 118.5, 125.0], "iao_charge": 1.91, "iao_charge_in_the_clean_stack": 1.83}, {"atom": "Si215", "bonds_angstrom": {"O253": 1.581, "O250": 1.597, "O278": 1.602, "O234": 1.773}, "bond_angles_degrees": [106.3, 107.6, 108.9, 109.8, 109.8, 114.2], "iao_charge": 1.82, "iao_charge_in_the_clean_stack": 1.83}, {"atom": "O190", "bonds_angstrom": {"H283": 0.97, "Si200": 1.641}, "bond_angles_degrees": [112.7], "iao_charge": -0.82, "iao_charge_in_the_clean_stack": -0.85}, {"atom": "H191", "bonds_angstrom": {"O279": 1.015}, "iao_charge": 0.41, "iao_charge_in_the_clean_stack": 0.4}], "distances_across_the_defect_angstrom": {"Si199–Si215": 4.79}, "new_bonds_angstrom": {"O190–H283": 0.97, "H191–O279": 1.01, "Si215–O234": 1.77}, "broken_bonds_angstrom": {"O190–H191": 1.57}, "largest_move_of_a_host_atom_angstrom": {"within 5 Å": 1.46, "beyond": 0.22}, "localised_orbitals": [{"eV": 2.49, "spin": "both", "filling": 0.0, "share_on_the_near_atoms": 0.81, "largest_shares": {"Si199": 0.42, "O272": 0.12, "O274": 0.1, "O280": 0.1}}, {"eV": 3.34, "spin": "both", "filling": 0.0, "share_on_the_near_atoms": 0.7, "largest_shares": {"Si199": 0.39, "O272": 0.09, "O280": 0.09, "O274": 0.09}}], "included_correction_for_periodic_images_eV": 1.3}, {"charge": "+2", "net_spin_moment_mu_B": 1, "atoms": [{"atom": "H283", "bonds_angstrom": {"O190": 0.974}, "iao_charge": 0.41}, {"atom": "Si199", "bonds_angstrom": {"O274": 1.615, "O272": 1.617, "O280": 1.633}, "bond_angles_degrees": [104.7, 109.0, 109.2], "iao_charge": 1.37, "iao_charge_in_the_clean_stack": 1.83}, {"atom": "Si215", "bonds_angstrom": {"O253": 1.583, "O250": 1.59, "O278": 1.597, "O234": 1.795}, "bond_angles_degrees": [104.4, 106.2, 108.7, 110.2, 110.6, 116.0], "iao_charge": 1.82, "iao_charge_in_the_clean_stack": 1.83}, {"atom": "O190", "bonds_angstrom": {"H283": 0.974, "Si200": 1.646}, "bond_angles_degrees": [112.4], "iao_charge": -0.81, "iao_charge_in_the_clean_stack": -0.85}, {"atom": "H191", "bonds_angstrom": {"O279": 1.03}, "iao_charge": 0.41, "iao_charge_in_the_clean_stack": 0.4}], "distances_across_the_defect_angstrom": {"Si199–Si215": 4.34}, "new_bonds_angstrom": {"O190–H283": 0.97, "H191–O279": 1.03, "Si215–O234": 1.8}, "broken_bonds_angstrom": {"O190–H191": 1.52}, "largest_move_of_a_host_atom_angstrom": {"within 5 Å": 1.44, "beyond": 0.19}, "hirshfeld_spins": {"Si199": 0.65}, "hyperfine_couplings_MHz": [{"atom": "Si199", "isotope": "Si-29", "isotropic": -1177.2, "principal_values": [-1296.0, -1118.0, -1117.6]}, {"atom": "O272", "isotope": "O-17", "isotropic": -91.9, "principal_values": [-112.4, -82.2, -80.9]}, {"atom": "O280", "isotope": "O-17", "isotropic": -67.7, "principal_values": [-84.2, -59.8, -59.2]}, {"atom": "O274", "isotope": "O-17", "isotropic": -45.6, "principal_values": [-68.1, -34.8, -34.0]}], "localised_orbitals": [{"eV": -0.11, "spin": "up", "filling": 1.0, "share_on_the_near_atoms": 0.88, "largest_shares": {"Si199": 0.59, "O272": 0.09}}, {"eV": 3.28, "spin": "down", "filling": 0.0, "share_on_the_near_atoms": 0.76, "largest_shares": {"Si199": 0.49, "O272": 0.08}}], "included_correction_for_periodic_images_eV": 0.45}, {"charge": "+1", "net_spin_moment_mu_B": 0, "atoms": [{"atom": "H283", "bonds_angstrom": {"Si199": 1.46}, "iao_charge": -0.18}, {"atom": "Si199", "bonds_angstrom": {"H283": 1.46, "O274": 1.605, "O272": 1.61, "O280": 1.618}, "bond_angles_degrees": [103.8, 107.0, 110.1, 110.1, 111.2, 114.2], "iao_charge": 1.57, "iao_charge_in_the_clean_stack": 1.83}, {"atom": "Si215", "bonds_angstrom": {"O253": 1.586, "O278": 1.589, "O250": 1.594, "O234": 1.809}, "bond_angles_degrees": [105.0, 107.7, 107.7, 109.8, 110.3, 115.8], "iao_charge": 1.82, "iao_charge_in_the_clean_stack": 1.83}], "distances_across_the_defect_angstrom": {"Si199–Si215": 4.3}, "new_bonds_angstrom": {"Si199–H283": 1.46, "Si215–O234": 1.81}, "largest_move_of_a_host_atom_angstrom": {"within 5 Å": 1.4, "beyond": 0.37}, "included_correction_for_periodic_images_eV": 0.11, "near_atoms_angstrom": {"H283": [-0.18, 0.8, -0.04], "Si199": [-0.33, 1.09, 1.38], "O272": [0.24, -0.19, 2.18], "O253": [1.4, -0.92, -2.06], "O238": [-1.88, -0.28, -2.0], "O280": [-1.88, 1.35, 1.77], "Si215": [2.52, -1.12, -0.96], "O250": [2.04, -2.18, 0.13], "O278": [2.98, 0.29, -0.39], "O274": [0.59, 2.3, 1.91], "O230": [0.66, 2.34, -2.01], "Si197": [-0.24, -1.55, 2.88], "O267": [-3.15, -0.89, 0.22], "O248": [-0.97, 3.3, -0.18], "O239": [-1.82, -1.73, 2.51], "O254": [0.61, -2.77, 2.28], "Si219": [-3.3, -0.74, -1.37], "Si218": [1.3, -3.38, 0.98], "Si205": [0.34, 3.63, -1.08], "O234": [3.92, -1.84, -1.84]}}, {"charge": "0", "net_spin_moment_mu_B": 1, "atoms": [{"atom": "H283", "bonds_angstrom": {"Si215": 1.455}, "iao_charge": -0.17}, {"atom": "Si199", "bonds_angstrom": {"O274": 1.602, "O272": 1.627, "O280": 1.635}, "bond_angles_degrees": [105.1, 108.9, 110.5], "iao_charge": 1.37, "iao_charge_in_the_clean_stack": 1.83}, {"atom": "Si215", "bonds_angstrom": {"H283": 1.455, "O253": 1.608, "O278": 1.618, "O250": 1.632}, "bond_angles_degrees": [105.9, 107.3, 108.0, 111.3, 111.4, 112.6], "iao_charge": 1.56, "iao_charge_in_the_clean_stack": 1.83}], "distances_across_the_defect_angstrom": {"Si199–Si215": 4.03}, "new_bonds_angstrom": {"Si215–H283": 1.45}, "largest_move_of_a_host_atom_angstrom": {"within 5 Å": 1.12, "beyond": 0.14}, "hirshfeld_spins": {"Si199": 0.65}, "hyperfine_couplings_MHz": [{"atom": "Si199", "isotope": "Si-29", "isotropic": -1027.5, "principal_values": [-1143.5, -969.7, -969.4]}, {"atom": "O274", "isotope": "O-17", "isotropic": -55.9, "principal_values": [-78.3, -45.2, -44.1]}, {"atom": "O272", "isotope": "O-17", "isotropic": -46.9, "principal_values": [-74.0, -33.9, -32.7]}, {"atom": "O280", "isotope": "O-17", "isotropic": -46.4, "principal_values": [-71.9, -34.2, -33.2]}], "localised_orbitals": [{"eV": 0.59, "spin": "up", "filling": 1.0, "share_on_the_near_atoms": 0.91, "largest_shares": {"Si199": 0.6, "O272": 0.1, "O280": 0.1, "O274": 0.09}}, {"eV": 3.9, "spin": "down", "filling": 0.0, "share_on_the_near_atoms": 0.76, "largest_shares": {"Si199": 0.51}}], "included_correction_for_periodic_images_eV": 0.0}, {"charge": "−1", "net_spin_moment_mu_B": 0, "atoms": [{"atom": "H283", "bonds_angstrom": {"Si199": 1.456}, "iao_charge": -0.16}, {"atom": "Si199", "bonds_angstrom": {"H283": 1.456, "O274": 1.606, "O272": 1.614, "O280": 1.623}, "bond_angles_degrees": [103.6, 107.8, 109.1, 109.6, 111.2, 115.1], "iao_charge": 1.56, "iao_charge_in_the_clean_stack": 1.83}, {"atom": "Si215", "bonds_angstrom": {"O253": 1.603, "O278": 1.613, "O250": 1.62, "O234": 1.645}, "bond_angles_degrees": [105.9, 107.9, 109.3, 109.9, 110.9, 112.9], "iao_charge": 1.81, "iao_charge_in_the_clean_stack": 1.83}, {"atom": "Si180", "bonds_angstrom": {"C164": 1.859, "C159": 1.863, "C165": 1.864}, "bond_angles_degrees": [117.7, 120.3, 121.7], "iao_charge": 0.63, "iao_charge_in_the_clean_stack": 1.26}, {"atom": "O234", "bonds_angstrom": {"Si194": 1.642, "Si215": 1.645}, "bond_angles_degrees": [117.1], "iao_charge": -0.93, "iao_charge_in_the_clean_stack": -0.9}], "distances_across_the_defect_angstrom": {"Si199–Si215": 4.16}, "new_bonds_angstrom": {"Si199–H283": 1.46, "Si215–O234": 1.65}, "broken_bonds_angstrom": {"Si180–O234": 2.91}, "largest_move_of_a_host_atom_angstrom": {"within 5 Å": 1.28, "beyond": 0.62}, "localised_orbitals": [{"eV": 2.47, "spin": "both", "filling": 1.0, "share_on_the_near_atoms": 0.39, "largest_shares": {"Si180": 0.24, "Si144": 0.08, "C159": 0.06, "Si149": 0.06}}], "included_correction_for_periodic_images_eV": -0.06}], "hydrogen's_vibrations_in_r²SCAN": {"charge": "+1", "stretches_with_only_that_bond's_atoms_moving_per_cm": [{"bond": "Si199–H283", "length_angstrom": 1.46, "with_H": {"harmonic": 2353, "anharmonic_fundamental": 2293}, "with_D": {"harmonic": 1693, "anharmonic_fundamental": 1662}}], "harmonic_modes_of_its_H_with_all_other_atoms_held_per_cm": [819, 919, 2318], "their_zero_point_energy_eV": {"H": 0.251, "D": 0.178}}, "higher_forms_with_the_passivant": {"charge +3": {"HSE06": [{"eV_higher": 0.22, "net_spin_moment_mu_B": 0, "new_bonds_angstrom": {"O190–H283": 0.99, "Si199–O248": 1.9, "Si215–O234": 1.75}}], "r²SCAN": [{"eV_higher": 0.2, "net_spin_moment_mu_B": 0, "new_bonds_angstrom": {"O190–H283": 0.99, "Si199–O248": 1.91, "Si215–O234": 1.76}}, {"eV_higher": 0.6, "net_spin_moment_mu_B": 0, "new_bonds_angstrom": {"Si199–O248": 1.9, "Si215–O234": 1.78, "O267–H283": 1.06}}, {"eV_higher": 0.67, "net_spin_moment_mu_B": 0, "new_bonds_angstrom": {"Si215–O234": 1.78, "O238–H283": 0.97}}, {"eV_higher": 1.11, "net_spin_moment_mu_B": 0, "new_bonds_angstrom": {"Si215–O234": 1.71, "O253–H283": 0.98}}, {"eV_higher": 1.2, "net_spin_moment_mu_B": 0, "new_bonds_angstrom": {"Si199–O248": 1.78, "Si215–O234": 1.76, "O272–H283": 0.99}}]}, "charge +2": {"HSE06": [{"eV_higher": 0.11, "net_spin_moment_mu_B": 1, "new_bonds_angstrom": {"O190–H283": 1.01, "Si215–O234": 1.77}}], "r²SCAN": [{"eV_higher": 0.11, "net_spin_moment_mu_B": 1, "new_bonds_angstrom": {"O190–H283": 1.01, "Si215–O234": 1.78}}]}, "charge +1": {"r²SCAN": [{"eV_higher": 0.04, "net_spin_moment_mu_B": 0, "new_bonds_angstrom": {"Si199–H283": 1.47, "Si215–O234": 1.82}}, {"eV_higher": 0.43, "net_spin_moment_mu_B": 0, "new_bonds_angstrom": {"Si199–H283": 1.67, "Si215–H283": 1.72}}, {"eV_higher": 1.39, "net_spin_moment_mu_B": 0, "new_bonds_angstrom": {"Si199–Si215": 2.5, "O272–H283": 0.99}}, {"eV_higher": 1.51, "net_spin_moment_mu_B": 0, "new_bonds_angstrom": {"Si199–Si215": 2.46, "O253–H283": 1.01}}, {"eV_higher": 3.47, "net_spin_moment_mu_B": 0, "new_bonds_angstrom": {"O190–H283": 1.06, "Si215–O234": 1.81}}, {"eV_higher": 3.54, "net_spin_moment_mu_B": 0, "new_bonds_angstrom": {"O190–H283": 0.98, "H191–O279": 1.06, "Si215–O234": 1.85}, "broken_bonds_angstrom": {"O190–H191": 1.46}}]}, "charge 0": {"r²SCAN": [{"eV_higher": 0.07, "net_spin_moment_mu_B": 1, "new_bonds_angstrom": {"Si199–H283": 1.46}}, {"eV_higher": 0.1, "net_spin_moment_mu_B": 1, "new_bonds_angstrom": {"Si215–H283": 1.46}}, {"eV_higher": 0.33, "net_spin_moment_mu_B": 1, "new_bonds_angstrom": {"Si199–H283": 1.46}}, {"eV_higher": 0.37, "net_spin_moment_mu_B": 1, "new_bonds_angstrom": {"Si199–H283": 1.46, "Si215–O234": 1.66}, "broken_bonds_angstrom": {"Si180–O234": 2.67}}, {"eV_higher": 0.54, "net_spin_moment_mu_B": 1, "new_bonds_angstrom": {"Si199–H283": 1.47, "Si215–O234": 1.67}, "broken_bonds_angstrom": {"Si180–O234": 2.65}}]}, "charge −1": {"HSE06": [{"eV_higher": 0.03, "net_spin_moment_mu_B": 0, "new_bonds_angstrom": {"Si215–H283": 1.45}}], "r²SCAN": [{"eV_higher": 0.04, "net_spin_moment_mu_B": 0, "new_bonds_angstrom": {"Si199–H283": 1.46, "Si215–O234": 1.65}, "broken_bonds_angstrom": {"Si180–O234": 2.9}}, {"eV_higher": 0.12, "net_spin_moment_mu_B": 0, "new_bonds_angstrom": {"Si199–Si215": 2.49, "Si215–H283": 1.55}}, {"eV_higher": 0.29, "net_spin_moment_mu_B": 0, "new_bonds_angstrom": {"Si199–H283": 1.44}}]}}, "charges_tried_and_not_held_with_the_passivant": {"r²SCAN": {"−2": "an electron lay in the stack's own empty states, wholly or in part", "−3": "an electron lay in the stack's own empty states, wholly or in part"}}, "run_times": ["r²SCAN relaxation in our DFT code, 43 runs (281 to 283 atoms): 48 to 1,413 s each on 16 vCPUs (AMD EPYC, AMD EPYC 9755, Intel Xeon).", "search of the defect's forms with the learned potential PET-MAD, 6 runs (281 to 283 atoms): 305 to 861 s each on 16 vCPUs (Intel Xeon).", "r²SCAN single point with a search for lower states in our DFT code, 7 runs (281 to 283 atoms): 100 to 458 s each on 16 vCPUs (AMD EPYC, Intel Xeon).", "r²SCAN rough single points on the proposed forms in our DFT code, 10 runs (281 to 283 atoms): 23 to 178 s each on 16 vCPUs (AMD EPYC, Intel Xeon).", "relaxations with a learned potential, and not DFT, 19 runs (281 to 283 atoms): 7 to 21 s each on one shared H100.", "HSE06 relaxation in our DFT code (282 atoms): 221 s on 16 vCPUs (AMD EPYC).", "HSE06 single point with a search for lower states in our DFT code, 7 runs (281 to 283 atoms): 27 to 42 s each on one H200.", "HSE06 relaxation in our DFT code, 7 runs (281 to 283 atoms): 13 to 22 s each on one H200.", "HISS single point with a search for lower states in our DFT code, 4 runs (281 to 282 atoms): 42 to 59 s each on one H200.", "TASK single point with a search for lower states in our DFT code, 4 runs (281 to 282 atoms): 84 to 267 s each on 16 vCPUs (AMD EPYC, Intel Xeon).", "r²SCAN relaxation in our DFT code, 40 runs (282 atoms): 10 to 25 s each on one H100.", "r²SCAN single point with a search for lower states in our DFT code, 5 runs (282 atoms): 11 to 16 s each on one H100.", "HSE06 relaxation in our DFT code, 8 runs (282 atoms): 13 to 30 s each on one H100.", "HSE06 single point with a search for lower states in our DFT code, 5 runs (282 atoms): 30 to 54 s each on one H100.", "HISS single point with a search for lower states in our DFT code, 5 runs (282 atoms): 45 to 57 s each on one H100.", "TASK single point with a search for lower states in our DFT code, 5 runs (282 atoms): 13 to 20 s each on one H100.", "r²SCAN displacements of hydrogen in our DFT code (282 atoms): 474 s on 16 vCPUs (AMD EPYC 9755)."]}